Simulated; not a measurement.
{"formula": "PdGa", "space_group": "P2_13", "property": "surface energy and work function", "of": {"face": "(1 1 1)", "terminations": ["Ga, with Pd at 0.29 Å beneath it as cut", "3 Pd, with 3 Ga at 0.85 Å beneath it as cut"]}, "method": {"name": "r²SCAN on a slab", "program": "dft", "known_error": "In our r²SCAN tests, work functions were 0.2 eV too low on average and up to 0.7 (37 faces of 16 crystals), and five elements' mean surface energies within 21% of measurement; compounds' are untested."}, "notes": ["The surface stress is rough: in our test on one face of a metal, it went from 0.8 to 1.9 N/m with the mesh and the thickness.", "The cut breaks 31.2 Pd–Ga (2.54 to 2.71 Å), 14.4 Ga–Ga (3.04 Å) and 14.4 Pd–Pd (3.01 Å) bonds per nm², for the two new faces together.", "The slab's two sides differ, so its energy and stress are their means, and any pair of numbers is in the order of the terminations.", "The slab is bare and stoichiometric. A learned potential (PET-OMat) chose its cut and starting positions, from which r²SCAN relaxed it, with its middle held. A reconstruction may have been missed, and no other thickness was tried."], "caution": "The crystal's structure or ground state is in some doubt; see the notes after the results.", "values": {"mean_surface_energy_J_per_m2": 1.37, "work_function_eV": [4.42, 4.64], "mean_tensile_surface_stress_averaged_over_directions_N_per_m": 0.8, "outer_atoms_move_out_from_slab_middle_A": [{"Ga": 0.11}, {"Pd": -0.18}]}, "structure": {"cell": {"a": 4.905}, "sites": [["Pd", "4a", 0.3581, 0.3581, 0.3581], ["Ga", "4a", 0.6571, 0.6571, 0.6571]], "relaxed_in": "r²SCAN", "starting_structure": "a measured one from the Crystallography Open Database", "slab": {"atoms": 32, "thickness_A": 11.3, "surface_cell": {"a": 6.94, "b": 6.94, "gamma": 60.0}}}, "ground_state": {"method": "r²SCAN", "program": "dft", "energy_above_hull_meV_per_atom": 0, "magnetic_order": "none"}, "notes_on_the_results": {"notes": ["Another cut of this face gives 1.38 J/m², as the mean of its two sides.", "The remaining notes are on the crystal's structure and ground state.", "Learned potentials relaxed some other structures of this formula and put them higher, and DFT didn't calculate them, so one may still be lower."]}, "run_times": {"this_property": ["The learned potential PET-OMat, first guess at the structure, which DFT may not use (8 atoms): 8 s on 4 vCPUs (AMD EPYC).", "The learned potential PET-OMat, screening and relaxations of candidate slabs, 3 runs (at most 112 atoms): from 38 s (1 face) to 2.2 min (8 faces) on 16 vCPUs (AMD EPYC), summing to 4.0 min.", "r²SCAN relaxation in a fixed cell, 4 runs (cell with vacuum, 4 steps): from 4.2 min (24 atoms, 64 k-points) to 42 min (64 atoms, 18 k-points) on 16 vCPUs, summing to 56 min.", "r²SCAN single point, 5 runs: from 65 s (32 atoms, 64 k-points, cell with vacuum) to 15 min (64 atoms, 40 k-points, cell with vacuum) on 16 vCPUs, summing to 23 min.", "r²SCAN single point, 3 runs (8 atoms): from 2.9 min (2,016 k-points) to 5.6 min (1,472 k-points) on 4 vCPUs (Intel Xeon), summing to 12 min.", "Together these used 23 vCPU-hours.", "These runs were for 4 cuts of its faces together."]}}